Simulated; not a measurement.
{"formula": "SrMg22Zn6", "space_group": "Fm-3m", "property": "optical response and colour of a metal", "method": {"name": "r²SCAN", "program": "dft", "known_error": "In our tests on 21 metals, its reflectance near 633 nm missed the measured one by 4 percentage points in the median, but by 19 to 28 in copper, TiN and AuAl₂, and in an earlier test by 38 in VN."}, "notes": ["The spectrum is that of independent particles, without local fields or spin–orbit coupling. The free electrons' damping isn't calculated, but taken as 0.1 eV. The transitions between bands are smeared by 0.1 eV, and their lifetimes, which would smooth peaks and dips, are left out.", "A reflectance is a flat surface's at normal incidence, and the colour is that of its mirror reflection in daylight. They and ε are means over polarisations. The film is free-standing and has that mean ε, and the sunlight is AM1.5G. The sphere is far smaller than the wavelength, and a value for a range is a mean over photon energy.", "The lowest plasmon is taken as the first energy at which ε₁ rises through zero with an ε₂ under 2, or under 5 if that zero is sharp. The strongest peak of energy loss can lie far higher. Over 8 eV ε₁ often grazes zero, so the plasmon can be many eV wide, and another zero could have counted. Its energy hasn't been tested against measurement."], "values": {"unscreened_plasma_energy_of_free_electrons_eV": 4.72, "lowest_plasmon_eV": 10.94, "interband_onset_eV": null, "reflectance_percent": {"450 nm": 81, "550 nm": 81, "633 nm": 80, "650 nm": 80}, "permittivity_at_633_nm": {"ε1": -24, "ε2": 17}, "interband_ε2": {"0.5 eV": 120, "0.75 eV": 71, "1 eV": 58, "1.25 eV": 33, "1.5 eV": 26, "2 eV": 16, "3 eV": 4.9, "5 eV": 1.3}, "plasmonic_quality_−ε1/ε2_at_633_nm": 1.4, "colour_CIELAB": {"L*": 92, "a*": -1, "b*": 0, "C*": 1}, "sunlight_absorbed_by_an_opaque_piece_percent": 18, "daylight_through_a_10_nm_film_percent": 22, "absorption_of_a_small_sphere_in_water_um2_per_um3": {"400 to 700 nm": 9.4, "700 to 1350 nm": 2.3}, "mean_interband_ε2_from_800_to_2500_nm": 56}, "structure": {"cell": {"a": 13.715}, "sites": [["Sr", "4a", 0, 0, 0], ["Mg", "8c", 0.25, 0.25, 0.25], ["Mg", "32f", 0.3838, 0.3838, 0.3838], ["Mg", "48h", 0, 0.1745, 0.1745], ["Zn", "24e", 0.2618, 0, 0]], "relaxed_in": "r²SCAN", "starting_structure": "a calculated one from the Alexandria database"}, "ground_state": {"method": "r²SCAN", "program": "dft", "energy_above_hull_meV_per_atom": 61, "magnetic_order": "none"}, "notes_on_the_results": {"notes": ["With the transitions between bands, the lowest plasmon lies at 10.94 eV, where the mean ε₁ rises through zero and ε₂, with the free electrons' part, is 0.17.", "The mean ε₂ of the transitions between bands is already over 1 at 0.3 eV, the lowest energy that is looked at, so no onset is given. A clear window, in which it stays under 1 just above the plasmon, is looked for only where the plasmon lies under 5 eV.", "The absorption of a small sphere of it in water has no strong, clear peak between 0.5 and 5 eV, but rises to 359 μm² per μm³ by 5 eV. The sphere's plasmon needs ε₁ near −3.5 and a small ε₂."]}, "run_times": {"this_property": ["r²SCAN single point with independent-particle optics (29 atoms, 5×5×5 k-mesh, 338 bands, k·p interpolation between the k-points): 83 s on 16 vCPUs (Intel Xeon)."]}}